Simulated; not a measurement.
{"formula": "LiCaCeCl6", "space_group": "P-31c", "property": "band gap", "method": {"name": "HSE06, without phonons or spin–orbit coupling", "program": "dft", "known_error": "We have no test on such magnets, and in our tests on 44 magnetic insulators of 3d metals HSE06 missed the measured gap by 0.7 eV on average."}, "notes": ["The remaining notes are on the crystal's structure and ground state.", "r²SCAN+U can choose the wrong magnetic order, or give one to a crystal that really has none."], "caution": "The crystal's structure or ground state is in some doubt; see the notes after the results.", "structure": {"cell": {"a": 6.736, "c": 12.21}, "sites": [["Li", "2c", "1/3", "2/3", 0.25], ["Ca", "2b", 0, 0, 0], ["Ce", "2d", "2/3", "1/3", 0.25], ["Cl", "12i", 0.0199, 0.3486, 0.1273]], "relaxed_in": "r²SCAN+U (U = 1 eV on Ce)", "starting_structure": "a calculated one from the Alexandria database"}, "values": {"band_gap_eV": 4.81, "gap_type": "direct", "valence_top_at": "M", "conduction_bottom_at": "M", "least_direct_gap_eV": 4.81, "sizes_of_the_largest_moments_within_atomic_spheres_μB": {"Ce": 0.98}}, "ground_state": {"method": "r²SCAN+U", "program": "dft", "energy_above_hull_meV_per_atom": 44, "band_gap_eV": 2.14, "magnetic_order": "ferromagnetic", "kind_of_order_is_decided_in_this_method": false}, "notes_on_the_results": {"notes": ["Both edges belong to the majority spin.", "The remaining notes are on the crystal's structure and ground state.", "The magnetic order is undecided, since the lowest states are too close to rank with confidence."]}, "run_times": {"this_property": ["HSE06 single point with band energies (18 atoms, 18 k-points, bands at 2 k-points, spin-polarised): 3.0 min on 16 vCPUs (Intel Xeon)."]}}